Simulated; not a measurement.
{"material": "amorphous In₇₂Mg₂₈ oxide", "family": "amorphous oxide semiconductors", "design": {"base": "In", "second": "Mg", "second_percent": 28, "third": null, "third_percent": 0, "fourth": null, "fourth_percent": 0}, "nominal_atomic_percent": {"In": 30.51, "Mg": 11.86, "O": 57.63}, "method": "The learned potential PET-MAD-S 1.6 cooled 6 melts of about 98 atoms (starting temperature 3200 to 3700 K) at 72 to 210 K/ps, with its pressure corrected to DFT's, to 45% of their starting temperature, and then to 300 K in a few ps. r²SCAN+rVV10 then relaxed each glass's atoms and volume at 0 K. Springs kept the hot anions from pairing. So fast a quench leaves more disorder than a real glass has, and the composition may really crystallise or unmix. VASP then calculated the cells in r²SCAN+rVV10 at one k-point, without spin. A cell counts as relaxed if no force is over 0.15 eV/Å. A learned potential proposes how the ions follow a strain or a field, and directions in which it slides are pinned. That can leave one cell's modulus a fifth too high. The moduli are Voigt's averages, an upper bound. Neighbours are counted within 1.32 times the cation's usual distance to its three nearest anions, and their means are over the cations. The mean bond length averages each kind of bond's median. The formation energy is from the elements' crystals and molecules, whose runs had their own cutoff and k-meshes, with no correction. The electrons' responses are plain r²SCAN's. ε∞ is from our DFT code, by perturbation theory on a 3×3×3 mesh, with the cells as VASP had relaxed them. The ions' part of κ is VASP's, with Born charges from a finite field at one k-point. The spectrum is VASP's, of independent electrons on a 3×3×3 mesh, with the empty bands raised by HSE06's shift. Tauc's line is fitted where α is 30,000 to 200,000 per cm, and no gap is given where it ends well below the cells' lowest transitions. The index is at 633 nm, from our DFT code's ε∞, with that spectrum's dispersion.", "check_against_measurements": {"summary": "Against measurements on dense films and bulk glasses of oxides and oxynitrides, this method's mean error, and its root-mean-square error in a change, were: density 1% low and 5% (45 cases); Young's modulus 18% low and 21% (29 cases); index 1% high and 3% (34 cases); dielectric constant κ 3% low and 37% (76 cases); Tauc gap 13% low and 23% (31 cases, and 1 with no value). Over amorphous materials of all sorts, they were 1% high and 2% for 50 bond lengths, and 1% high and 13% for 53 coordination numbers. No formation energy or thermal conductivity was compared. Those cases had ε∞ from VASP's finite field at one k-point, so the index and κ with our DFT code's ε∞ haven't been compared with measurements.", "properties": {"density": {"bar": "met", "least_change_taken_as_resolved": "12%"}, "Young's modulus": {"bar": "missed, with an error in a change of 21% (23% among films), against a bar of 11% and 64% for predicting no change", "least_change_taken_as_resolved": "26%"}, "refractive index": {"bar": "missed, with an error in a change of 4.1% among films, against a bar of 3.5% and 19% for predicting no change", "least_change_taken_as_resolved": "7%"}, "dielectric constant κ": {"bar": "missed, with an error in a change of 37% (45% among films), against a bar of 15% and 90% for predicting no change", "least_change_taken_as_resolved": "57%"}, "mean bond length": {"bar": "missed, with an error in a change of 2.7% among films, against a bar of 2% and 22% for predicting no change", "least_change_taken_as_resolved": "4%"}, "mean coordination number": {"bar": "missed, with an error in a change of 13% (15% among films), against a bar of 10% and 69% for predicting no change", "least_change_taken_as_resolved": "17%"}}}, "density_g_per_cm3": {"mean": 6.06, "standard_error": 0.023, "cells": 6}, "youngs_modulus_gpa": {"mean": 111.919, "standard_error": 4.78, "cells": 6}, "refractive_index": {"mean": 2.101, "standard_error": 0.012, "cells": 4}, "static_dielectric_constant": {"mean": 14.9, "standard_error": 0.644, "cells": 4}, "mean_coordination": {"mean": 5.356, "standard_error": 0.03, "cells": 6}, "mean_bond_length_angstrom": {"mean": 2.125, "standard_error": 0.003, "cells": 6}, "formation_energy_ev_per_atom": {"mean": -2.032, "standard_error": 0.006, "cells": 6}, "reuss_lower_bound_on_youngs_modulus_gpa": 98.367, "neighbours": {"In": {"O": {"number": 5.517, "median_distance_angstrom": 2.156}}, "Mg": {"O": {"number": 4.943, "median_distance_angstrom": 2.039}}, "O": {"In": {"number": 2.921, "median_distance_angstrom": 2.156}, "Mg": {"number": 1.018, "median_distance_angstrom": 2.039}}}, "notes_on_the_results": {"remarks": ["2 of the 6 melts showed Bragg peaks at first, and ended amorphous only when cooled again, faster.", "HSE06's highest filled and lowest empty levels at Γ, which may be a defect's, lie 2.36, 2.17, 2.14, 2.46 eV apart in the cells. It puts the six levels on each side of the gap 1.06 eV further apart, on average, than r²SCAN does.", "No Tauc gap is given, since the fitted line ends below the cells' lowest transitions.", "The cells' own indices are 2.098, 2.102, 2.131, 2.072, and those cells' mean density is 6.050 g/cm³."]}, "run_times": ["melt and quench on the learned potential PET-MAD-S 1.6, 6 runs (97 to 99 atoms): 2,292 to 5,435 s each on 16 vCPUs (AMD EPYC, Intel Xeon).", "r²SCAN response to a field in our DFT code, 4 runs (97 to 99 atoms): 25 to 31 s each on one H100."]}